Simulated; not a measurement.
{"formula": "SrMg3In", "space_group": "P2_1/m", "property": "relaxed structure and formation energy", "method": {"name": "r²SCAN", "program": "dft", "known_error": "On alloys and other crystals with few anions or none in our tests, it missed measured formation enthalpies by 0.05 eV per atom and volumes by 1.5% on average. Its competing phases and elements may have used any of our builds. Put on one zero, their energies agreed within 0.13 meV per atom in nine of ten, but about one magnetic run in fifty ended in another state."}, "notes": ["A learned potential took the relaxation's first steps, and DFT finished it. No distortion of lower symmetry was looked for, except any that an order of spins or orbitals brings, so the crystal may be unstable against one.", "The hull is built from a list of measured and predicted phases of these elements, in the same method. Most of those were relaxed by a learned potential and then loosely by DFT, which in a few left the potential's cell as it was.", "The states at the Fermi level are averaged over about 0.1 eV.", "A label such as Mg1 counts that element's sites, in the structure's order.", "The formation energy is relative to fcc Sr (ferromagnetic in r²SCAN, unlike the real metal; the moments lower that metal by about 8 meV per Sr atom), hcp Mg and tetragonal In.", "Our list of phases has no other structure of this formula, so none was compared."], "structure": {"cell": {"a": 7.782, "b": 4.713, "c": 8.125, "beta": 106.49}, "sites": [["Sr", "2e", 0.1944, 0.25, 0.1778], ["Mg", "2e", 0.0831, 0.25, 0.6369], ["Mg", "2e", 0.6642, 0.25, 0.477], ["Mg", "2e", 0.6731, 0.25, 0.1108], ["In", "2e", 0.4742, 0.25, 0.7443]], "relaxed_in": "r²SCAN", "before_relaxation": {"source": "a calculated one from the Alexandria database", "space_group": "P2_1/m", "cell": {"a": 7.819, "b": 4.682, "c": 8.205, "beta": 106.26}, "sites": [["Sr", "2e", 0.192, 0.25, 0.1772], ["Mg", "2e", 0.082, 0.25, 0.6374], ["Mg", "2e", 0.6661, 0.25, 0.4785], ["Mg", "2e", 0.6796, 0.25, 0.1108], ["In", "2e", 0.4753, 0.25, 0.7456]]}}, "values": {"formation_energy_eV_per_atom": -0.196, "energy_above_hull_meV_per_atom": 61, "cohesive_energy_eV_per_atom": 2.06, "band_gap_eV": 0.0, "states_at_fermi_level_per_eV_per_atom": 0.46, "unenhanced_sommerfeld_coefficient_mJ_per_K2_per_mol_of_atoms": 1.09, "density_g_per_cm3": 3.2, "volume_Å3_per_atom": 28.58, "magnetic_order": "none", "dimensions_of_bonding": 3, "is_polar": false, "nearest_neighbours_Å": {"Mg–In": 2.92, "Sr–In": 3.42}, "neighbours": {"Sr": "2 In at 3.42 Å, 11 Mg at 3.59 to 4.23 Å and 2 Sr at 4.25 Å", "Mg1": "1 In at 2.92 Å, 7 Mg at 3.15 to 3.36 Å and 4 Sr (2 at 3.79, 1 at 4.06 and 1 at 4.23 Å)", "Mg2": "3 In (1 at 2.95 and 2 at 2.97 Å), 6 Mg at 3.00 to 3.57 Å and 3 Sr (2 at 3.59 and 1 at 3.77 Å) [distorted cuboctahedron]", "Mg3": "3 In (1 at 2.94 and 2 at 3.00 Å), 5 Mg (1 at 3.00, 2 at 3.34 and 2 at 3.65 Å) and 4 Sr (2 at 3.67, 1 at 3.91 and 1 at 3.94 Å) [distorted cuboctahedron]", "In": "7 Mg at 2.92 to 3.00 Å and 2 Sr at 3.42 Å"}, "lowest_mixture_of_other_formulas": [{"formula": "SrMgIn", "space_group": "P4/nmm", "share_of_atoms": 0.6, "formation_energy_eV_per_atom": -0.428, "structure_is_by_analogy": true}, {"formula": "Mg", "share_of_atoms": 0.4}], "energy_above_that_mixture_meV_per_atom": 61}, "notes_on_the_results": {"notes": ["No moments survive from a start with parallel spins."]}, "run_times": {"relaxation_and_ground_state": ["The learned potential PET-MAD, first guess at the structure, which DFT may not use (10 atoms): 12 s on 4 vCPUs (Intel Xeon).", "r²SCAN single point, 2 runs (10 atoms): 9 s (120 k-points, light settings) and 33 s (32 k-points, spin-polarised) on 4 vCPUs.", "r²SCAN single point, 2 runs (10 atoms): 7 s (120 k-points, spin-polarised, light settings) and 9 s (320 k-points) on 16 vCPUs (AMD EPYC).", "r²SCAN relaxation, 2 runs (10 atoms): 10 s (128 k-points, 5 steps) and 18 s (320 k-points, 4 steps) on 16 vCPUs (AMD EPYC).", "r²SCAN single point with band energies (10 atoms, 150 k-points, bands at 251 k-points): 21 s on 16 vCPUs (AMD EPYC).", "Together these used 21 vCPU-minutes."]}}